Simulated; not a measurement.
{"formula": "CsNS2O4F2", "space_group": "P2_1/c", "property": "spin–orbit splittings at the band edges", "method": {"name": "r²SCAN with spin–orbit coupling", "program": "dft", "known_error": "In our tests on 11 semiconductors with no atom heavier than tellurium, r²SCAN's split-off energies were typically 5% under the measured ones (in Carrier and Wei, arXiv:cond-mat/0403409), while its gaps are usually too narrow, and its spin splittings have had only one test against measurement (Sakano et al., arXiv:1205.3005)."}, "notes": ["The bands, and so the gap, were made self-consistent with spin–orbit coupling, with no atom moved.", "The crystal has an inversion, which with time reversal keeps every level twofold, so no band's spins are split.", "Coordinates of k are in the reciprocal axes of the conventional cell.", "The remaining notes are on the crystal's structure and ground state.", "The gap in r²SCAN is typically 20 to 30% too narrow, by our tests."], "structure": {"cell": {"a": 7.913, "b": 8.479, "c": 12.163, "beta": 120.49}, "sites": [["Cs", "4e", 0.2328, 0.2422, 0.0901], ["N", "4e", 0.3888, 0.7092, 0.4466], ["S", "4e", 0.2152, 0.6044, 0.3447], ["S", "4e", 0.3595, 0.6827, 0.041], ["O", "4e", 0.0943, 0.535, 0.3882], ["O", "4e", 0.1773, 0.5986, 0.9849], ["O", "4e", 0.2885, 0.5091, 0.2815], ["O", "4e", 0.4619, 0.1011, 0.3778], ["F", "4e", 0.0734, 0.7275, 0.24], ["F", "4e", 0.3409, 0.693, 0.6335]], "relaxed_in": "r²SCAN", "starting_structure": "a calculated one from the Materials Project"}, "values": {"r²SCAN_gap_without_the_coupling_eV": 6.56, "r²SCAN_gap_with_the_coupling_eV": 6.57, "valence_top_at": "near k = (0.5, 0.33, 0)", "conduction_bottom_at": "Γ", "valence_spin_splitting_meV": 0, "valence_spin_splitting_coefficient_α_eV_Å": 0, "conduction_spin_splitting_meV": 0, "conduction_spin_splitting_coefficient_α_eV_Å": 0}, "ground_state": {"method": "r²SCAN", "program": "dft", "energy_above_hull_meV_per_atom": 105, "magnetic_order": "none"}, "notes_on_the_results": {"notes": ["Without the coupling, neither edge is a threefold level that lies clear of the other bands, so no split-off energy is given."]}, "run_times": {"this_property": ["r²SCAN+SOC single point with band energies (40 atoms, 18 k-points, with a search for the band edges over many further k-points): 38 s on 16 vCPUs (AMD EPYC)."]}}